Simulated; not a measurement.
{"material": "amorphous Nb₆₂La₃₈ oxide", "nominal_atomic_percent": {"La": 12.18, "Nb": 19.87, "O": 67.95}, "how_its_cells_were_made": "The learned potential PET-MAD-S 1.6 cooled 6 melts of about 100 atoms (starting temperature 3700 to 4200 K) at 81 to 93 K/ps, with its pressure corrected to DFT's, to 45% of their starting temperature, and then to 300 K in a few ps. VASP, in r²SCAN+rVV10 without spin, then relaxed each glass's atoms and volume at 0 K. Springs kept the hot anions from pairing. So fast a quench leaves more disorder than a real glass has, and the composition may really crystallise or unmix.", "cell": "Number 5 of 6. One cell's values scatter about the glass's.", "atoms_in_the_cell": {"La": 13, "Nb": 19, "O": 67}, "structure": {"method": "A learned potential's quench, last relaxed in r²SCAN+rVV10 by our DFT code.", "cubic_cell_side_angstrom": 11.165, "positions_angstrom": {"La": [[10.73, 9.32, 9.69], [7.49, 3.13, 6.52], [2.99, 10.67, 8.33], [2.93, 4.9, 5.88], [7.0, 0.08, 4.41], [10.06, 5.15, 10.64], [3.21, 9.65, 0.84], [2.9, 5.18, 1.37], [8.81, 2.1, 1.74], [0.73, 10.45, 3.54], [8.08, 9.53, 0.87], [3.16, 3.44, 9.21], [11.13, 4.87, 3.57]], "Nb": [[3.07, 7.81, 3.63], [4.07, 1.41, 5.59], [7.42, 10.92, 8.51], [2.88, 1.91, 2.5], [0.8, 7.8, 6.69], [6.0, 5.83, 8.09], [5.69, 8.65, 9.59], [9.67, 10.43, 6.28], [5.73, 3.36, 3.36], [9.67, 1.86, 9.35], [7.92, 6.02, 2.49], [10.83, 4.51, 7.14], [11.0, 7.68, 1.53], [2.04, 7.14, 9.38], [10.72, 2.03, 5.39], [6.52, 4.06, 10.84], [1.18, 1.3, 10.84], [6.23, 7.36, 5.37], [5.41, 1.07, 11.16]], "O": [[9.57, 9.96, 4.55], [8.95, 1.21, 5.78], [7.38, 2.57, 3.83], [7.82, 0.13, 2.28], [0.5, 5.79, 1.25], [10.45, 9.55, 1.57], [9.2, 4.45, 2.28], [7.8, 9.3, 9.51], [4.9, 4.83, 11.02], [6.48, 2.65, 1.08], [10.44, 2.48, 7.7], [1.39, 9.04, 8.18], [7.39, 7.57, 1.75], [7.77, 10.29, 6.72], [9.53, 4.92, 8.34], [1.47, 8.02, 10.97], [3.23, 9.65, 3.36], [0.06, 6.11, 6.02], [5.91, 1.39, 6.16], [0.25, 6.9, 8.87], [7.06, 0.3, 10.64], [10.28, 8.8, 7.09], [3.68, 10.91, 6.14], [6.81, 5.47, 6.46], [2.41, 5.53, 10.19], [8.62, 2.95, 10.52], [6.38, 8.97, 4.63], [1.62, 0.58, 1.66], [1.68, 3.37, 2.61], [5.29, 2.45, 9.92], [9.85, 7.55, 11.13], [3.36, 2.59, 6.85], [5.64, 9.14, 0.17], [4.33, 0.67, 1.52], [1.36, 8.31, 2.52], [6.34, 6.91, 9.69], [7.75, 5.28, 0.35], [5.02, 3.89, 4.97], [5.98, 7.71, 7.26], [3.78, 8.35, 9.45], [9.87, 6.95, 2.85], [7.81, 1.64, 8.43], [9.58, 11.12, 8.46], [6.27, 5.03, 2.62], [4.43, 6.98, 4.89], [10.3, 0.67, 10.82], [2.39, 6.92, 7.3], [0.87, 3.44, 5.5], [1.35, 4.43, 7.87], [9.62, 3.81, 5.6], [1.49, 10.59, 10.49], [7.61, 6.52, 4.31], [3.79, 7.38, 2.0], [4.17, 3.39, 2.2], [0.21, 0.28, 5.97], [0.01, 2.9, 10.32], [4.85, 1.51, 3.74], [5.65, 10.27, 8.39], [1.45, 8.56, 5.16], [6.84, 4.31, 8.88], [1.84, 1.47, 9.09], [2.16, 6.02, 3.82], [10.58, 1.78, 3.58], [4.18, 11.15, 10.27], [2.38, 1.29, 4.22], [4.31, 5.19, 7.89], [2.55, 2.53, 0.25]]}}, "density": {"method": "The volume that VASP's r²SCAN+rVV10 gave after the learned potential's quench.", "known_error": "It was 4% from the measured density (root mean square) in 45 oxide glasses and dense films.", "g_per_cm3": 5.54}, "thermal_conductivity": {"method": "Calculated by the harmonic theory of Allen and Feldman, in r²SCAN+rVV10 without spin, by our plane-wave PAW DFT code. That relaxed the cell's atoms again at its volume, to 0.003 eV/Å, and found its force constants by perturbation theory, at 500 eV and Γ. They were interpolated to 4×4×4 wavevectors, with the long-ranged forces of the Born charges. A mode's diffusivity sums its couplings to the others by the heat flux, and we gave that sum's delta function a Gaussian's standard deviation of 1 meV, which is four spacings of the lower half of the modes. The modes have Bose–Einstein statistics, and the structure is frozen at every temperature. Anharmonicity, the long free paths of sound waves, any electrons' heat and a film's interfaces are left out.", "known_error": "It usually reads low, and it failed its check on films. For about 55 bulk oxide glasses at room temperature, it gave a median 0.8 of the measured value, and 0.65 to 1.1 for eight in ten. About a quarter of those were measured as diffusivities, which we multiplied by our own heat capacities. For 19 oxide and nitride films the median was 0.8 too, but that range was 0.5 to 1.6, and it predicted the changes between one laboratory's films no better than assuming none. In–Zn and In–Ga–Zn oxides read 0.45 to 0.75, and no oxide of Hf or Zr could be checked. Other temperatures are nearly unchecked, and the cold values can be much lower still, as Si₃N₄'s was at 100 K.", "at_300_k_w_per_m_k": 0.703, "along_x_y_and_z_at_300_k_w_per_m_k": [0.689, 0.726, 0.693], "by_temperature_w_per_m_k": {"100 K": 0.373, "150 K": 0.501, "200 K": 0.592, "250 K": 0.656, "300 K": 0.703, "400 K": 0.761, "500 K": 0.794, "600 K": 0.814}}, "dielectric_response": {"method": "Perturbation theory in r²SCAN+rVV10 by our DFT code, on a shifted 2×2×2 mesh, with the ions' part from the harmonic modes at Γ. One soft mode can dominate that part in a cell.", "known_error": "These weren't themselves checked against measurements. In 356 oxide cells both constants were a median 2% above those of a method in VASP, whose static constant erred by about 25% against measured oxides. That one was 1.6 to 1.8 times too high for five of nine films with much La or Zr, and only 0.4 to 0.6 of the four highest measured constants, those of Nb₂O₅, SrTa₂O₆, LaLuO₃ and a bismuth borate.", "electronic_dielectric_constant": 4.53, "static_dielectric_constant": 23.7, "mean_born_charges_e": {"La": 4.44, "Nb": 5.63, "O": -2.46}}, "run_times": ["r²SCAN+rVV10 relaxation, perturbation theory with a field and Allen–Feldman sums in our DFT code (99 atoms): 570 s on 16 vCPUs (AMD EPYC)."]}